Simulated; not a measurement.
{"formula": "LiYF4", "space_group": "I4_1/a", "property": "relaxed structure and ground state", "method": {"name": "RPBE", "program": "dft", "in_general": "The crystal is relaxed with density functional theory in a plane-wave PAW code, using RPBE, a GGA functional, with spin. DFT starts from a learned potential's guess (PET-MAD or PET-OMat) where that lies near the starting structure, and from the starting structure too where the guess goes far. A few collinear magnetic orders are tried wherever a moment survives, and the relaxation keeps the starting symmetry unless such an order lowers it. All this is at 0 K, for perfectly ordered crystals, without zero-point energy, spin–orbit coupling, a Hubbard U or long-range dispersion forces."}, "values": {"volume_Å3_per_atom": 12.93, "density_g_per_cm3": 3.68, "formation_energy_eV_per_atom": -3.644, "band_gap_eV": 7.99, "least_direct_gap_eV": 8.04, "magnetic_order": "none"}, "structure": {"origin_choice": 2, "cell": {"a": 5.316, "c": 10.978}, "sites": [["Li", "4a", 0, 0.25, 0.125], ["Y", "4b", 0, 0.25, 0.625], ["F", "16f", 0.1681, 0.0344, 0.7949]], "relaxed_in": "RPBE", "starting_structure": "a measured one from the Crystallography Open Database", "before_relaxation": {"space_group": "I4_1/a", "origin_choice": 2, "cell": {"a": 5.164, "c": 10.741}, "sites": [["Li", "4a", 0, 0.25, 0.125], ["Y", "4b", 0, 0.25, 0.625], ["F", "16f", 0.1645, 0.0317, 0.7937]]}}, "measured": ["Measured at an unlisted temperature: a = 5.164 Å and c = 10.741 Å (Garcia and Ryan, Acta Crystallographica C, 1993; COD 2001129). The relaxed volume is 8.3% larger. In the measured cell, the relaxed fractional coordinates put every atom within 0.03 Å of its measured place."], "notes_on_the_results": {"notes": ["Relaxed LiYF₄: space group I4_1/a, 12 atoms in the primitive cell, 12.93 Å³ per atom, 3.68 g/cm³", "Neighbours: Li has 4 F at 1.96 Å [LiF₄ tetrahedron, angles 102 to 127°]. Y has 8 F (4 at 2.28 and 4 at 2.36 Å) [YF₈ triangular dodecahedron]. F has 1 Li at 1.96 Å and 2 Y at 2.28 and 2.36 Å. The shortest Li–Y distance is 3.76 Å, Li–Li 3.82 Å and Y–Y 3.82 Å.", "Formation energy: −3.644 eV per atom, from bcc Li (space group Im-3m), hcp Y (space group P6_3/mmc) and F₂ molecules.", "Magnetism: no moments survive from a start with parallel spins.", "Band gap (RPBE): 7.99 eV, indirect, from the zone-boundary point k = (0, 0, 1) to Γ. The least direct gap is 8.04 eV, at Γ. Here k is in the reciprocal axes of the conventional cell."]}, "run_times": {"this_calculation": ["RPBE single point, 2 runs (12 atoms): 4 s (245 k-points) and 6 s (75 k-points, spin-polarised) on 4 vCPUs (AMD EPYC).", "RPBE relaxation (12 atoms, 75 k-points, 8 steps): 15 s on 4 vCPUs (AMD EPYC).", "RPBE single point with band energies, 2 runs (12 atoms, 75 k-points): 2 s (bands at 6 k-points) and 6 s (bands at 81 k-points) on 4 vCPUs (AMD EPYC).", "Together these used 2.2 vCPU-minutes."]}}